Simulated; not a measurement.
{"formula": "Ba5(PO4)3Cl", "space_group": "P6_3/m", "property": "infrared spectrum", "method": {"name": "r²SCAN, from the harmonic vibrations at Γ and the Born charges", "program": "dft", "known_error": "In our tests of r²SCAN on 200 measured infrared and Raman lines of 41 crystals, half of the frequencies were within 1.6% and nine in ten within 7%, soft ones worst, but no intensity was compared with a measurement."}, "notes": ["By symmetry, the optical modes are 12Ag + 8E1g + 12E2g, seen in Raman spectra alone; 8Au + 12E1u, seen in infrared spectra alone; and 8Bg + 13Bu + 9E2u, seen in neither.", "Only a few kinds of bond are examined in naming a mode's motion, so it may also stretch others.", "The lines are at their harmonic, transverse frequencies. Stability away from Γ wasn't calculated. Intensities are areas, averaged over directions and for a mole of the formula as it's written. A relative one has the largest as 100, and is null where symmetry forbids the line. Brackets give the direction of the field that is absorbed. Only the main shares of the kinetic energy are given.", "The remaining notes are on the crystal's structure and ground state.", "The gap in r²SCAN is typically 20 to 30% too narrow, by our tests."], "values": {"infrared_active_lines": 20, "strongest_line_cm-1": 996, "its_intensity_km_per_mol": 4928, "total_intensity_km_per_mol": 12397, "highest_polar_longitudinal_frequency_cm-1": 1078, "lines": [{"frequency_cm-1": 59, "symmetry": "E2g", "relative_intensity": null, "raman_active": true, "kinetic_energy": "Ba 83%, O 16%"}, {"frequency_cm-1": 64, "symmetry": "E1g", "relative_intensity": null, "raman_active": true, "kinetic_energy": "Ba 84%, O 16%"}, {"frequency_cm-1": 65, "symmetry": "E1u (⊥ c)", "relative_intensity": 0, "raman_active": false, "kinetic_energy": "Ba 71%, O 19%"}, {"frequency_cm-1": 72, "symmetry": "Bg", "relative_intensity": null, "raman_active": false, "kinetic_energy": "Ba 73%, O 27%"}, {"frequency_cm-1": 75, "symmetry": "E1g", "relative_intensity": null, "raman_active": true, "kinetic_energy": "Ba 74%, O 18%"}, {"frequency_cm-1": 76, "symmetry": "E2u", "relative_intensity": null, "raman_active": false, "kinetic_energy": "Ba 86%"}, {"frequency_cm-1": 81, "symmetry": "Ag", "relative_intensity": null, "raman_active": true, "kinetic_energy": "Ba 96%"}, {"frequency_cm-1": 81, "symmetry": "Bu", "relative_intensity": null, "raman_active": false, "kinetic_energy": "Ba 90%"}, {"frequency_cm-1": 82, "symmetry": "E2g", "relative_intensity": null, "raman_active": true, "kinetic_energy": "Ba 92%"}, {"frequency_cm-1": 83, "symmetry": "E2u", "relative_intensity": null, "raman_active": false, "kinetic_energy": "Ba 71%, O 19%"}, {"frequency_cm-1": 84, "symmetry": "Au (∥ c)", "relative_intensity": 0, "raman_active": false, "kinetic_energy": "Ba 76%, Cl 15%"}, {"frequency_cm-1": 96, "symmetry": "Bu", "relative_intensity": null, "raman_active": false, "kinetic_energy": "Ba 96%"}, {"frequency_cm-1": 103, "symmetry": "Ag", "relative_intensity": null, "raman_active": true, "kinetic_energy": "Ba 70%, O 22%"}, {"frequency_cm-1": 103, "symmetry": "Bg", "relative_intensity": null, "raman_active": false, "kinetic_energy": "Ba 76%, O 21%"}, {"frequency_cm-1": 104, "symmetry": "Au (∥ c)", "relative_intensity": 1, "raman_active": false, "kinetic_energy": "O 62%, Cl 20%"}, {"frequency_cm-1": 107, "symmetry": "E1u (⊥ c)", "relative_intensity": 4, "raman_active": false, "kinetic_energy": "Ba 83%"}, {"frequency_cm-1": 113, "symmetry": "Bu", "relative_intensity": null, "raman_active": false, "kinetic_energy": "O 64%, P 19%, Ba 15%", "motion": "shifts PO₄ groups"}, {"frequency_cm-1": 122, "symmetry": "E1g", "relative_intensity": null, "raman_active": true, "kinetic_energy": "O 73%, Ba 22%", "motion": "turns PO₄ groups"}, {"frequency_cm-1": 126, "symmetry": "E2g", "relative_intensity": null, "raman_active": true, "kinetic_energy": "Ba 47%, O 39%"}, {"frequency_cm-1": 129, "symmetry": "E2u", "relative_intensity": null, "raman_active": false, "kinetic_energy": "O 51%, Ba 32%"}, {"frequency_cm-1": 131, "symmetry": "Ag", "relative_intensity": null, "raman_active": true, "kinetic_energy": "Ba 66%, O 25%"}, {"frequency_cm-1": 133, "symmetry": "E2g", "relative_intensity": null, "raman_active": true, "kinetic_energy": "O 55%, Ba 32%"}, {"frequency_cm-1": 135, "symmetry": "E1u (⊥ c)", "relative_intensity": 22, "raman_active": false, "kinetic_energy": "Ba 43%, O 41%"}, {"frequency_cm-1": 135, "symmetry": "Au (∥ c)", "relative_intensity": 6, "raman_active": false, "kinetic_energy": "Cl 61%, O 23%"}, {"frequency_cm-1": 146, "symmetry": "Ag", "relative_intensity": null, "raman_active": true, "kinetic_energy": "O 61%, Ba 26%"}, {"frequency_cm-1": 146, "symmetry": "Bg", "relative_intensity": null, "raman_active": false, "kinetic_energy": "O 61%, Ba 37%", "motion": "turns PO₄ groups"}, {"frequency_cm-1": 149, "symmetry": "E1u (⊥ c)", "relative_intensity": 0, "raman_active": false, "kinetic_energy": "O 57%, Ba 15%"}, {"frequency_cm-1": 155, "symmetry": "E2u", "relative_intensity": null, "raman_active": false, "kinetic_energy": "Cl 45%, O 40%"}, {"frequency_cm-1": 156, "symmetry": "E2g", "relative_intensity": null, "raman_active": true, "kinetic_energy": "O 51%, Ba 37%"}, {"frequency_cm-1": 158, "symmetry": "Bu", "relative_intensity": null, "raman_active": false, "kinetic_energy": "Ba 49%, Cl 43%"}, {"frequency_cm-1": 162, "symmetry": "E1g", "relative_intensity": null, "raman_active": true, "kinetic_energy": "O 75%, Ba 15%", "motion": "turns PO₄ groups"}, {"frequency_cm-1": 175, "symmetry": "Ag", "relative_intensity": null, "raman_active": true, "kinetic_energy": "O 54%, Ba 26%, P 20%", "motion": "shifts PO₄ groups"}, {"frequency_cm-1": 176, "symmetry": "Bu", "relative_intensity": null, "raman_active": false, "kinetic_energy": "Cl 49%, Ba 38%"}, {"frequency_cm-1": 178, "symmetry": "E1u (⊥ c)", "relative_intensity": 5, "raman_active": false, "kinetic_energy": "Cl 56%, O 25%"}, {"frequency_cm-1": 181, "symmetry": "Au (∥ c)", "relative_intensity": 11, "raman_active": false, "kinetic_energy": "O 60%, Ba 24%, P 16%"}, {"frequency_cm-1": 183, "symmetry": "E2u", "relative_intensity": null, "raman_active": false, "kinetic_energy": "O 87%", "motion": "turns PO₄ groups"}, {"frequency_cm-1": 185, "symmetry": "Bg", "relative_intensity": null, "raman_active": false, "kinetic_energy": "O 77%", "motion": "turns PO₄ groups"}, {"frequency_cm-1": 186, "symmetry": "Bu", "relative_intensity": null, "raman_active": false, "kinetic_energy": "O 73%, P 23%", "motion": "shifts PO₄ groups"}, {"frequency_cm-1": 188, "symmetry": "Au (∥ c)", "relative_intensity": 0, "raman_active": false, "kinetic_energy": "O 96%", "motion": "turns PO₄ groups"}, {"frequency_cm-1": 192, "symmetry": "E2u", "relative_intensity": null, "raman_active": false, "kinetic_energy": "O 59%, Cl 28%"}, {"frequency_cm-1": 193, "symmetry": "E1g", "relative_intensity": null, "raman_active": true, "kinetic_energy": "O 85%", "motion": "turns PO₄ groups"}, {"frequency_cm-1": 195, "symmetry": "Bg", "relative_intensity": null, "raman_active": false, "kinetic_energy": "O 76%, P 24%", "motion": "shifts PO₄ groups"}, {"frequency_cm-1": 209, "symmetry": "Ag", "relative_intensity": null, "raman_active": true, "kinetic_energy": "O 74%"}, {"frequency_cm-1": 211, "symmetry": "Bu", "relative_intensity": null, "raman_active": false, "kinetic_energy": "O 73%, P 19%"}, {"frequency_cm-1": 214, "symmetry": "E2g", "relative_intensity": null, "raman_active": true, "kinetic_energy": "O 72%, P 19%"}, {"frequency_cm-1": 223, "symmetry": "E1u (⊥ c)", "relative_intensity": 5, "raman_active": false, "kinetic_energy": "O 66%"}, {"frequency_cm-1": 400, "symmetry": "Bg", "relative_intensity": null, "raman_active": false, "kinetic_energy": "O 100%", "motion": "bends PO₄ groups"}, {"frequency_cm-1": 401, "symmetry": "E1g", "relative_intensity": null, "raman_active": true, "kinetic_energy": "O 100%", "motion": "bends PO₄ groups"}, {"frequency_cm-1": 403, "symmetry": "E2u", "relative_intensity": null, "raman_active": false, "kinetic_energy": "O 100%", "motion": "bends PO₄ groups"}, {"frequency_cm-1": 418, "symmetry": "E2g", "relative_intensity": null, "raman_active": true, "kinetic_energy": "O 100%", "motion": "bends PO₄ groups"}, {"frequency_cm-1": 418, "symmetry": "Ag", "relative_intensity": null, "raman_active": true, "kinetic_energy": "O 99%", "motion": "bends PO₄ groups"}, {"frequency_cm-1": 428, "symmetry": "E1u (⊥ c)", "relative_intensity": 0, "raman_active": false, "kinetic_energy": "O 99%", "motion": "bends PO₄ groups"}, {"frequency_cm-1": 435, "symmetry": "Au (∥ c)", "relative_intensity": 0, "raman_active": false, "kinetic_energy": "O 100%", "motion": "bends PO₄ groups"}, {"frequency_cm-1": 439, "symmetry": "Bu", "relative_intensity": null, "raman_active": false, "kinetic_energy": "O 98%", "motion": "bends PO₄ groups"}, {"frequency_cm-1": 544, "symmetry": "E2u", "relative_intensity": null, "raman_active": false, "kinetic_energy": "O 76%, P 24%", "motion": "bends PO₄ groups"}, {"frequency_cm-1": 545, "symmetry": "Au (∥ c)", "relative_intensity": 8, "raman_active": false, "kinetic_energy": "O 75%, P 25%", "motion": "bends PO₄ groups"}, {"frequency_cm-1": 551, "symmetry": "E1u (⊥ c)", "relative_intensity": 8, "raman_active": false, "kinetic_energy": "O 75%, P 25%", "motion": "bends PO₄ groups"}, {"frequency_cm-1": 554, "symmetry": "E2g", "relative_intensity": null, "raman_active": true, "kinetic_energy": "O 73%, P 27%", "motion": "bends PO₄ groups"}, {"frequency_cm-1": 555, "symmetry": "Bu", "relative_intensity": null, "raman_active": false, "kinetic_energy": "O 73%, P 26%", "motion": "bends PO₄ groups"}, {"frequency_cm-1": 561, "symmetry": "E1g", "relative_intensity": null, "raman_active": true, "kinetic_energy": "O 78%, P 22%", "motion": "bends PO₄ groups"}, {"frequency_cm-1": 561, "symmetry": "Ag", "relative_intensity": null, "raman_active": true, "kinetic_energy": "O 77%, P 23%", "motion": "bends PO₄ groups"}, {"frequency_cm-1": 571, "symmetry": "E1u (⊥ c)", "relative_intensity": 9, "raman_active": false, "kinetic_energy": "O 76%, P 24%", "motion": "bends PO₄ groups"}, {"frequency_cm-1": 574, "symmetry": "Bg", "relative_intensity": null, "raman_active": false, "kinetic_energy": "O 82%, P 17%", "motion": "bends PO₄ groups"}, {"frequency_cm-1": 576, "symmetry": "Ag", "relative_intensity": null, "raman_active": true, "kinetic_energy": "O 76%, P 24%", "motion": "bends PO₄ groups"}, {"frequency_cm-1": 577, "symmetry": "Bu", "relative_intensity": null, "raman_active": false, "kinetic_energy": "O 82%, P 18%", "motion": "bends PO₄ groups"}, {"frequency_cm-1": 579, "symmetry": "E2g", "relative_intensity": null, "raman_active": true, "kinetic_energy": "O 78%, P 21%", "motion": "bends PO₄ groups"}, {"frequency_cm-1": 928, "symmetry": "Bu", "relative_intensity": null, "raman_active": false, "kinetic_energy": "O 99%", "motion": "stretches P–O symmetrically"}, {"frequency_cm-1": 929, "symmetry": "E1u (⊥ c)", "relative_intensity": 2, "raman_active": false, "kinetic_energy": "O 100%", "motion": "stretches P–O symmetrically"}, {"frequency_cm-1": 929, "symmetry": "Ag", "relative_intensity": null, "raman_active": true, "kinetic_energy": "O 100%", "motion": "stretches P–O symmetrically"}, {"frequency_cm-1": 931, "symmetry": "E2g", "relative_intensity": null, "raman_active": true, "kinetic_energy": "O 99%", "motion": "stretches P–O symmetrically"}, {"frequency_cm-1": 994, "symmetry": "E2g", "relative_intensity": null, "raman_active": true, "kinetic_energy": "O 56%, P 44%", "motion": "stretches P–O antisymmetrically"}, {"frequency_cm-1": 996, "symmetry": "E1u (⊥ c)", "relative_intensity": 100, "raman_active": false, "kinetic_energy": "O 56%, P 44%", "motion": "stretches P–O antisymmetrically"}, {"frequency_cm-1": 999, "symmetry": "Ag", "relative_intensity": null, "raman_active": true, "kinetic_energy": "O 55%, P 44%", "motion": "stretches P–O antisymmetrically"}, {"frequency_cm-1": 1004, "symmetry": "Bu", "relative_intensity": null, "raman_active": false, "kinetic_energy": "O 57%, P 43%", "motion": "stretches P–O antisymmetrically"}, {"frequency_cm-1": 1006, "symmetry": "Au (∥ c)", "relative_intensity": 53, "raman_active": false, "kinetic_energy": "O 57%, P 43%", "motion": "stretches P–O antisymmetrically"}, {"frequency_cm-1": 1012, "symmetry": "E1g", "relative_intensity": null, "raman_active": true, "kinetic_energy": "O 56%, P 44%", "motion": "stretches P–O antisymmetrically"}, {"frequency_cm-1": 1014, "symmetry": "E2u", "relative_intensity": null, "raman_active": false, "kinetic_energy": "O 56%, P 44%", "motion": "stretches P–O antisymmetrically"}, {"frequency_cm-1": 1016, "symmetry": "E2g", "relative_intensity": null, "raman_active": true, "kinetic_energy": "O 56%, P 44%", "motion": "stretches P–O antisymmetrically"}, {"frequency_cm-1": 1026, "symmetry": "Ag", "relative_intensity": null, "raman_active": true, "kinetic_energy": "O 56%, P 43%", "motion": "stretches P–O antisymmetrically"}, {"frequency_cm-1": 1030, "symmetry": "Bg", "relative_intensity": null, "raman_active": false, "kinetic_energy": "O 55%, P 45%", "motion": "stretches P–O antisymmetrically"}, {"frequency_cm-1": 1040, "symmetry": "E1u (⊥ c)", "relative_intensity": 15, "raman_active": false, "kinetic_energy": "O 55%, P 44%", "motion": "stretches P–O antisymmetrically"}, {"frequency_cm-1": 1075, "symmetry": "Bu", "relative_intensity": null, "raman_active": false, "kinetic_energy": "O 55%, P 45%", "motion": "stretches P–O antisymmetrically"}]}, "structure": {"cell": {"a": 10.303, "c": 7.664}, "sites": [["Ba", "4f", "1/3", "2/3", 0.0009], ["Ba", "6h", 0.0148, 0.2607, 0.25], ["P", "6h", 0.4073, 0.3709, 0.25], ["O", "6h", 0.1353, 0.6579, 0.25], ["O", "6h", 0.537, 0.1181, 0.25], ["O", "12i", 0.0868, 0.3567, 0.5863], ["Cl", "2b", 0, 0, 0]], "relaxed_in": "r²SCAN", "starting_structure": "a measured one from the Crystallography Open Database"}, "ground_state": {"method": "r²SCAN", "program": "dft", "energy_above_hull_meV_per_atom": 0, "magnetic_order": "none"}, "notes_on_the_results": {"notes": ["The Born charges, as means over directions and each element's atoms, are 2.70 for Ba, 3.36 for P, −1.86 for O and −1.28 for Cl. A line's dipole needn't follow from the mean Born charges, since their principal values run from −2.84 to −1.37 for O."]}, "run_times": {"this_property": ["r²SCAN DFPT Γ-point phonons, permittivity and Born charges with their ground state (42 atoms, 3×3×3 k-mesh, further k-points of its own for the field's response): 3.9 min on 16 vCPUs (Intel Xeon)."]}}